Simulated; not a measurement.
{"formula": "AgF", "space_group": "P6_3/mmc", "property": "surface energy and band edges", "of": {"face": "(1 0 -1 0)", "termination": "Ag, with 2 F at 0.91 Å beneath it as cut"}, "method": {"name": "r²SCAN on a slab, with HSE06 for the band edges that are marked so", "program": "dft", "known_error": "In our tests on ten faces, ionisation energies were on average 0.4 eV off in HSE06 and 0.8 in r²SCAN, and up to 1.1 and 1.7 too low (MgO), and seven faces' affinities 0.3 and 0.4 eV off on average, and up to 0.9 and 1.2; the surface energy is untested."}, "notes": ["The band edges given are the crystal's own.", "The surface stress is rough: in our test on one face of a metal, it went from 0.8 to 1.9 N/m with the mesh and the thickness.", "The cut breaks 19.3 Ag–F (2.45 Å) bonds per nm², besides 19.3 Ag–Ag (3.15 Å) contacts, for the two new faces together.", "The slab is bare and stoichiometric. A learned potential (PET-OMat) chose its cut and starting positions, from which r²SCAN relaxed it, with its middle held. A reconstruction may have been missed.", "The remaining notes are on the crystal's structure and ground state.", "r²SCAN puts Cu's and Ag's filled d levels too high, so such a compound's gap is typically 1 to 2 eV too narrow, and can close."], "caution": "Some of these results are doubtful; see the notes after them.", "structure": {"cell": {"a": 3.155, "c": 6.577}, "sites": [["Ag", "2c", "1/3", "2/3", 0.25], ["F", "2a", 0, 0, 0]], "relaxed_in": "r²SCAN", "starting_structure": "a calculated one from the Materials Cloud three-dimensional crystals database, as copied in the data set Massive Atomic Diversity", "slab": {"atoms": 32, "thickness_A": 21.9, "surface_cell": {"a": 3.15, "b": 6.58, "gamma": 90.0}}}, "values": {"surface_energy_J_per_m2": 0.45, "ionisation_energy_eV": 5.82, "electron_affinity_eV": 5.58, "ionisation_energy_hse06_eV": 7.03, "electron_affinity_hse06_eV": 5.52, "work_function_eV": 5.33, "gap_at_face_eV": 0.0, "tensile_surface_stress_averaged_over_directions_N_per_m": -0.3, "outer_atoms_move_out_from_slab_middle_A": {"Ag": -0.46}}, "ground_state": {"method": "r²SCAN", "program": "dft", "energy_above_hull_meV_per_atom": 0, "magnetic_order": "none"}, "notes_on_the_results": {"notes": ["The face has states of its own at the Fermi level. Moments or a larger reconstruction could open a gap and lower the energy.", "In the slab's middle the Fermi level lies 0.3 eV above the crystal's gap. In a thick crystal, charge would pass between the face and the inside and bend the bands, so the ionisation energy and the affinity may be too high by about as much.", "HSE06 was run on a mesh that is coarse for a slab with no gap, so its band edges are less sure.", "Another cut of this face gives 0.48 J/m²."]}, "run_times": {"this_property": ["The learned potential PET-OMat, first guess at the structure, which DFT may not use (4 atoms): 7 s on 4 vCPUs (Intel Xeon).", "The learned potential PET-OMat, screening and relaxations of candidate slabs, 4 runs (at most 128 atoms): from 60 s (1 face) to 6.6 min (13 faces) on 16 vCPUs (AMD EPYC), summing to 11 min.", "r²SCAN relaxation in a fixed cell, 9 runs (cell with vacuum): from 27 s (24 atoms, 28 k-points, 5 steps) to 2.3 min (64 atoms, 16 k-points, 4 steps) on 16 vCPUs (Intel Xeon), summing to 8.7 min.", "r²SCAN single point, 9 runs (cell with vacuum): from 9 s (48 atoms, 9 k-points) to 1.8 min (64 atoms, 20 k-points) on 16 vCPUs, summing to 6.2 min.", "r²SCAN single point, 7 runs: from 15 s (8 atoms, 324 k-points) to 47 s (4 atoms, 3,888 k-points) on 4 vCPUs (Intel Xeon), summing to 3.2 min.", "HSE06 single point with band energies (4 atoms, 324 k-points, bands at 3 k-points): 7 s on 16 vCPUs (AMD EPYC).", "r²SCAN single point with band energies, 2 runs (4 atoms, bands at 1 k-point): 5 s (324 k-points) and 5 s (405 k-points) on 4 vCPUs (Intel Xeon).", "r²SCAN single point with band energies, 3 runs (cell with vacuum): from 46 s (64 atoms, 20 k-points, bands at 20 k-points) to 1.7 min (24 atoms, 54 k-points, bands at 53 k-points) on 16 vCPUs, summing to 3.7 min.", "HSE06 single point, 4 runs (cell with vacuum): from 39 s (24 atoms, 28 k-points) to 3.4 min (48 atoms, 9 k-points) on 16 vCPUs, summing to 6.9 min.", "Together these used 10 vCPU-hours.", "These runs were for 4 cuts of its faces together."]}}